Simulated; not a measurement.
{"formula": "InTi5Se8", "space_group": "C2/m", "property": "magnetic ground state among collinear orders", "method": {"name": "r²SCAN", "program": "dft", "known_error": "On metals with no moment on V to Ni or in an f shell in our tests, it told rightly whether a magnet has a net moment or is an antiferromagnet in 4 of 7, gave moments to 7 of 18 that have no magnetic order, and made weak magnets' moments several times too large. Its competing phases and elements may have used any of our builds. Put on one zero, their energies agreed within 0.13 meV per atom in nine of ten, but about one magnetic run in fifty ended in another state."}, "notes": ["The moments are spins alone, and a site's is that within a sphere whose radius is about 0.4 of its atom's shortest bond.", "A label such as Ti1 counts that element's sites, in the structure's order.", "The polarisation is averaged over about 0.1 eV.", "Without a U, r²SCAN can turn an insulating sulfide or selenide with moments into a metal, as r²SCAN did GaV₄S₈ in our tests, though most such metals had no gap in HSE06 either.", "r²SCAN can give a metal moments that are too large, or that the real one lacks, and can choose the wrong order."], "caution": "Some of these results are doubtful; see the notes after them.", "structure": {"cell": {"a": 18.861, "b": 3.616, "c": 9.157, "beta": 103.98}, "sites": [["In", "2a", 0, 0, 0], ["Ti", "2d", 0, 0.5, 0.5], ["Ti", "4i", 0.1503, 0, 0.4886], ["Ti", "4i", 0.2094, 0, 0.8522], ["Se", "4i", 0.0733, 0, 0.6745], ["Se", "4i", 0.2609, 0, 0.3425], ["Se", "4i", 0.3394, 0, 1.0019], ["Se", "4i", 0.4147, 0, 0.6846]], "relaxed_in": "r²SCAN", "starting_structure": "a calculated one, made by putting other elements into a structure from the Materials Project or the Crystallography Open Database and relaxing it with the learned potential PET-OMat"}, "values": {"magnetic_order": "ferromagnetic", "kind_of_order_is_decided_in_this_method": false, "net_moment_μB_per_formula_unit": 3.98, "magnetisation_T": 0.15, "site_moments_μB": {"Ti1": 0.58, "Ti2": 0.53, "Ti3": 0.78, "Se1": -0.04, "Se3": -0.05}, "spin_polarisation_at_fermi_level_percent": 33, "list_of_orders": [{"order": "parallel spins", "energy_meV_per_magnetic_atom": 0}, {"order": "spins opposed in none of the Ti2–Ti3 pairs at 3.25 Å, none of the Ti3–Ti3 pairs at 3.31 Å, all of the Ti2–Ti2 pairs at 4.13 Å and none of the Ti1–Ti3 pairs at 4.81 Å", "energy_meV_per_magnetic_atom": 4.1}, {"order": "spins opposed in all of the Ti2–Ti3 pairs at 3.25 Å, none of the Ti3–Ti3 pairs at 3.31 Å, none of the Ti2–Ti2 pairs at 4.13 Å and all of the Ti1–Ti3 pairs at 4.81 Å", "energy_meV_per_magnetic_atom": 6.3}]}, "ground_state": {"method": "r²SCAN", "program": "dft", "energy_above_hull_meV_per_atom": 11}, "notes_on_the_results": {"notes": ["By their coarse meshes of k-points, the list's energies can be several meV off.", "The magnetic order is undecided, since the lowest states are too close to rank with confidence. One of them has opposed spins and no net moment, and the values are for another.", "This is the lowest state found from 28 collinear starts. The list's distances and energies, per Ti, are from rougher runs with fewer k-points, on the structure relaxed from parallel spins. With the two compared states relaxed and with the full k-points, the best other state (spins opposed in all of the Ti2–Ti3 pairs at 3.25 Å and half of Ti2–Ti2 at 4.13 Å) lies 3.0 meV per Ti higher. The list leaves out further states, from +6.7 up.", "The best other state, which lay at +8.2 meV per Ti in the rougher runs, has relaxed into a structure that differs from the ground state's by a strain of up to 0.7% and shifts of up to 0.57 Å. A start with parallel spins that is relaxed from there reaches no clearly lower form.", "It isn't a half-metal: the minority spin has a gap of 0.62 eV, but the Fermi level lies 0.29 eV above it."]}}